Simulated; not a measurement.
{"formula": "PuH2", "space_group": "Fm-3m", "property": "altermagnetism and spin splitting", "method": {"name": "r²SCAN", "program": "dft", "known_error": "Its classing of a given order agreed with a second analysis for all 137 antiferromagnets in our tests, so it is as sure as the calculated order and structure."}, "notes": ["These values belong to the calculated collinear order, which may well not be the real one, and another order would have others.", "In the calculated order, spins are opposed in half of the Pu–Pu pairs at 3.77 Å and in all at 5.33 Å. The real crystal's pattern can be another.", "The values leave out spin–orbit coupling.", "The remaining notes are on the crystal's structure and ground state.", "A partly filled 5f shell has several states in r²SCAN, and a calculation can end in one that is up to 0.1 eV per atom above the lowest, with another gap and another ranking of the magnetic orders.", "The moments on plutonium are the spins alone, without the orbital moment, which opposes the spin and is usually as large or larger. The real moments on plutonium, and their order, may be quite different, or they may vanish. With five 5f electrons plutonium's real moment is about 1 μB at most, and with six it is zero, so a larger spin here doesn't mean a larger real moment.", "DFT can miss strong correlation in the 5f bands of plutonium, so the real states at the Fermi level may be quite different.", "The ground state's two gaps alone don't show whether spin–orbit coupling has inverted the bands.", "r²SCAN can give a metal moments that are too large, or that the real one lacks, and can choose the wrong order."], "caution": "The crystal's structure or ground state is in some doubt; see the notes after the results.", "structure": {"cell": {"a": 5.334}, "sites": [["Pu", "4a", 0, 0, 0], ["H", "8c", 0.25, 0.25, 0.25]], "relaxed_in": "r²SCAN", "starting_structure": "a measured one from the Crystallography Open Database"}, "values": {"is_altermagnet": false, "largest_spin_moment_within_a_sphere_μB": 4.41}, "ground_state": {"method": "r²SCAN", "program": "dft", "energy_above_hull_meV_per_atom": 0, "magnetic_order": "antiferromagnetic"}, "notes_on_the_results": {"notes": ["It isn't an altermagnet, since a translation takes one spin's atoms to the other's, which makes the two spins' bands the same at every k-point. None of the orders that were searched is one.", "The remaining notes are on the crystal's structure and ground state.", "In its magnetic order, a distortion strains the crystal by up to 1.8% and shifts atoms by up to 0.05 Å, which is averaged out in the structure that is given.", "The ground state's bands, in r²SCAN, touch or overlap only slightly, and that functional can close a real gap."]}}